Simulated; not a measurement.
{"formula": "ScZr2Ag", "space_group": "Cm", "property": "electric field gradients and quadrupole couplings", "method": {"name": "r²SCAN", "program": "dft", "known_error": "In our tests on 74 crystals, 83 quadrupole couplings of various elements lay typically 10% from the measured ones, and within 25% four times in five, though small ones can be far off."}, "notes": ["The gradients are for atoms at rest. Vzz is the tensor's principal value of largest size. A coupling is the size of eQVzz/h, for the isotope's tabulated quadrupole moment Q (Stone, IAEA, INDC(NDS)-0833, 2021). A site's number counts its element's sites in the structure's order."], "caution": "Some of these results are doubtful; see the notes after them.", "structure": {"cell": {"a": 10.885, "b": 3.19, "c": 5.506, "beta": 114.8}, "sites": [["Sc", "2a", 0, 0, 0], ["Zr", "2a", 0.2193, 0, 0.6191], ["Zr", "2a", 0.4549, 0, 0.4699], ["Ag", "2a", 0.7301, 0, 0.0838]], "relaxed_in": "r²SCAN", "starting_structure": "a calculated one from the Alexandria database"}, "values": {"sites": {"Sc": {"Vzz_1e21_V_per_m2": -1.85, "asymmetry": 0.14, "Vzz_axis": "along c", "isotope": "45Sc", "quadrupole_coupling_size_MHz": 9.83, "highest_NQR_line_MHz": 2.1}, "Zr1": {"Vzz_1e21_V_per_m2": -1.35, "asymmetry": 0.95, "isotope": "91Zr", "quadrupole_coupling_size_MHz": 5.76, "highest_NQR_line_MHz": 1.54}, "Zr2": {"Vzz_1e21_V_per_m2": 4.44, "asymmetry": 0.2, "isotope": "91Zr", "quadrupole_coupling_size_MHz": 18.9, "highest_NQR_line_MHz": 5.62}, "Ag": {"Vzz_1e21_V_per_m2": -7.63, "asymmetry": 0.22}}}, "ground_state": {"method": "r²SCAN", "program": "dft", "energy_above_hull_meV_per_atom": 109, "magnetic_order": "none"}, "notes_on_the_results": {"notes": ["At Zr1, Zr2 and Ag, a coarser mesh of k-points may change the gradient by up to a quarter, or by 0.04 × 10²¹ V/m² where it is small.", "Where the asymmetry is near 1, Vzz's sign and axis say little."]}, "run_times": {"this_property": ["r²SCAN single point with electric field gradients, 2 runs (4 atoms): 14 s (4,704 k-points) and 29 s (12,288 k-points) on 16 vCPUs (AMD EPYC)."]}}